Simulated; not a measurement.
{"formula": "BaMo3O10", "space_group": "P2_1/c", "property": "vacancy", "of": {"defect": "Ba vacancy", "charge": 0}, "method": {"name": "r²SCAN supercell, relaxed in a fixed cell", "program": "dft", "known_error": "In 25 pure metals the vacancy's energy was 0.3 eV from the measured one on average and up to 1.1 eV off, and five vacancies other than O's in compounds with a gap were 0.2 to 1.1 eV too low; no alloy or metallic compound was checked, and of magnetic compounds only two oxides, whose O vacancies were 0.3 and 0.9 eV too high."}, "notes": ["It is in a supercell of 112 atoms that repeats every 10.4 Å.", "In the compound the chemical potential of Ba is at most its element's, and wherever it is lower, the vacancy costs less by as much.", "Only the neutral defect was calculated, though in a crystal with a gap a charged one may cost less.", "The remaining notes are on the crystal's structure and ground state.", "The gap in r²SCAN is typically 20 to 30% too narrow, by our tests."], "caution": "Some of these results are doubtful; see the notes after them.", "structure": {"cell": {"a": 7.063, "b": 7.571, "c": 15.136, "beta": 106.34}, "sites": [["Ba", "4e", 0.1779, 0.1276, 0.3165], ["Mo", "4e", 0.2817, 0.1371, 0.6002], ["Mo", "4e", 0.3296, 0.6474, 0.6348], ["Mo", "4e", 0.3479, 0.6276, 0.4148], ["O", "4e", 0.1068, 0.1468, 0.6607], ["O", "4e", 0.111, 0.6113, 0.6617], ["O", "4e", 0.1464, 0.1297, 0.4877], ["O", "4e", 0.189, 0.6153, 0.3066], ["O", "4e", 0.1961, 0.636, 0.4909], ["O", "4e", 0.3439, 0.6127, 0.1195], ["O", "4e", 0.3663, 0.1205, 0.1149], ["O", "4e", 0.4318, 0.1128, 0.929], ["O", "4e", 0.4332, 0.6394, 0.9157], ["O", "4e", 0.4953, 0.135, 0.7577]], "relaxed_in": "r²SCAN", "starting_structure": "a calculated one from the Materials Project"}, "values": {"formation_energy_with_its_atom_put_in_its_element_eV": 10.92, "element_as": "bcc Ba (space group Im-3m)", "change_of_net_moment_muB": 0.0}, "ground_state": {"method": "r²SCAN", "program": "dft", "energy_above_hull_meV_per_atom": 6, "magnetic_order": "none"}, "notes_on_the_results": {"notes": ["Those differ slightly, which adds to the error of any difference between the runs, and can by itself fail a check.", "A magnetic order or a slight distortion makes its Ba atoms unlike, and this is the cheapest that was calculated. With no atom moved, it would take 12.70 eV in a run without spin, and perhaps far less with spin.", "Relaxing moves the nearest atoms: 9 O by between 0.41 Å inwards and 0.17 Å outwards. That counts only the distance from the site, and the whole move is up to 1.15 Å. The distances that shorten by 0.4 Å or more, to under 3.6 Å, are 1 O–O from 2.73 to 1.44 Å, 1 Mo–O from 4.30 to 3.19 Å and 1 O–O from 4.07 to 3.10 Å.", "The crystal's gap in r²SCAN is 2.75 eV, and the vacancy leaves 2.0 electrons in it, about 0.5 eV above the valence band.", "A learned potential (PET-OMat) gave DFT its first guesses, and found no other low minimum by pushing the atoms around this vacancy. Eight further starting structures for DFT had a new bond between two of the vacancy's anions. One of those gave the lowest form. Also relaxed: another Ba from a starting structure with bonded anions, at the same energy (its largest move is O's 1.15 Å, its shortest new contact is O–O at 1.44 Å and its highest filled level lies about 0.5 eV above the valence band); Ba from a starting structure with bonded anions, 0.18 eV higher (its largest move is O's 1.18 Å and its shortest new contact is O–O at 1.44 Å); another Ba from a starting structure with bonded anions, 0.18 eV higher (its largest move is O's 1.18 Å and its shortest new contact is O–O at 1.44 Å); Ba from a starting structure with bonded anions, 0.42 eV higher; another Ba from a starting structure with bonded anions, 0.42 eV higher; Ba from its first guess, 0.82 eV higher; another Ba from its first guess, 0.82 eV higher; Ba from a starting structure with bonded anions, 0.96 eV higher; another Ba from a starting structure with bonded anions, 0.96 eV higher.", "The remaining notes are on the crystal's structure and ground state.", "The crystal's relaxation began in space group P2_1 with 56 atoms in the primitive cell, and ended within 0.03 Å of the higher symmetry of space group P2_1/c."]}, "run_times": {"this_property": ["The learned potential PET-OMat, relaxations of a supercell with a vacancy (111 atoms, 2 defect positions): 12 min on 16 vCPUs (AMD EPYC).", "r²SCAN relaxation in a fixed cell, 13 runs (4 k-points): from 50 s (111 atoms, 7 steps) to 4.2 min (111 atoms, spin-polarised, 20 steps) on 16 vCPUs (AMD EPYC), summing to 21 min.", "r²SCAN single point, 28 runs: from 22 s (56 atoms, 24 k-points) to 73 s (111 atoms, 12 k-points) on 16 vCPUs (AMD EPYC), summing to 22 min.", "r²SCAN single point (56 atoms, 8 k-points): 24 s on 4 vCPUs (AMD EPYC).", "r²SCAN single point, 2 runs (111 atoms, 4 k-points, spin-polarised): 3.1 min each on 16 vCPUs (AMD EPYC).", "Together these used 16 vCPU-hours.", "Its runs, timed or not, include those on the perfect crystal, but not any shared ones behind its element's energy."]}}